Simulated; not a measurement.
{"formula": "Cr7Se8", "space_group": "C2/m", "property": "orbital make-up of the electronic states", "method": {"name": "r²SCAN, with Löwdin's projections of the states", "program": "our DFT code", "known_error": "In our tests on 61 crystals, our DFT code and VASP agreed within 0.05 eV on a centre and 1 point on a share nine times in ten, but another choice of orbitals often changes a share by 10 to 60% of itself, and typically moves a centre by 0.1 eV, or by 0.3 for an early metal's d and 0.7 for a metal's p."}, "notes": ["Our DFT code projects the states on free atoms' orbitals, made orthogonal by Löwdin's method, and our own script averages over energy, so counts and shares are approximate.", "A shell's centre is the mean energy of the middle 80% of its filled states, over all its element's atoms, and its marks are the means around their 10% and 90% points. Its count includes its share of the bonds, so a formally empty shell has one too.", "Energies are from the Fermi level, and states are counted down to −17 eV. A shell may have gaps between its marks, so its centre is a mean and needn't be a level. Weight in a distant band can pull a mark far out, and the centre too.", "Densities of states are of both spins, and are converged to about 5%, except beside narrow peaks and in dips. Those at the Fermi level are averaged over about 0.1 eV, so beside a steep edge they take in its tail.", "The rest of the states lies in shells that aren't named, such as most elements' outer s, or in no orbital, as between the atoms. Most metals' empty p shells aren't projected on, so their neighbours' counts and shares take in part of that weight.", "These states are calculated without spin–orbit coupling, which would split Se 4p.", "The remaining notes are on the crystal's structure and ground state.", "Without a U, r²SCAN can turn an insulating sulfide or selenide with moments into a metal, as r²SCAN did GaV₄S₈ in our tests, though most such metals had no gap in HSE06 either.", "r²SCAN can give a metal moments that are too large, or that the real one lacks, and can choose the wrong order.", "r²SCAN's large moments on Cr made several metals' volumes over 5% too large in our tests.", "r²SCAN puts the magnetic metals Cr, Fe and Co too low in energy beside many of their compounds, so this crystal's energy above the hull may be too high."], "caution": "The crystal's structure or ground state is in some doubt; see the notes after the results.", "structure": {"cell": {"a": 12.222, "b": 7.474, "c": 8.829, "beta": 133.06}, "sites": [["Cr", "2a", 0, 0, 0], ["Cr", "4f", 0.25, 0.25, 0.5], ["Cr", "4h", 0, 0.2678, 0.5], ["Cr", "4i", 0.2647, 0, 0.0073], ["Se", "4i", 0.0349, 0, 0.3317], ["Se", "4i", 0.4522, 0, 0.6666], ["Se", "8j", 0.2162, 0.2428, 0.1693]], "relaxed_in": "r²SCAN", "starting_structure": "a measured one from the Crystallography Open Database"}, "values": {"filled_shells": {"Cr 3d": {"electrons_per_atom": 4.8, "centre_eV": -2.49, "lower_mark_eV": -4.9, "upper_mark_eV": -0.9}, "Se 4p": {"electrons_per_atom": 4.7, "centre_eV": -4.12, "lower_mark_eV": -6.0, "upper_mark_eV": -2.1}}, "states_at_the_fermi_level_per_eV_per_atom": 0.36, "mean_states_per_eV_per_atom_in_ranges_from_the_fermi_level": {"−1.5 to 0 eV": 0.41, "−0.3 to 0 eV": 0.36, "0 to 0.3 eV": 0.31, "0 to 1.5 eV": 0.49}, "shares_at_the_fermi_level_percent": {"Cr 3d": 61, "Se 4p": 28, "the rest": 11}, "states_at_the_fermi_level_per_eV_per_atom_of_its_element": {"Cr 3d": 0.48, "Se 4p": 0.19}}, "ground_state": {"method": "r²SCAN", "program": "our DFT code", "energy_above_hull_meV_per_atom": 9, "magnetic_order": "ferromagnetic"}, "notes_on_the_results": {"notes": ["Within 1.5 eV of the Fermi level the density of states, per eV and atom and averaged over about 0.1 eV, is highest (0.92) at the lower end of that range. Within 1.5 eV of the Fermi level it is lowest (0.25) at −0.75 eV.", "The remaining notes are on the crystal's structure and ground state.", "Its volume ends 5% larger than in the measured structure from which it began, which is beyond the usual error."]}, "run_times": {"this_property": ["Our DFT code, r²SCAN single point with density of states (15 atoms, 6×6×6 k-mesh, 12×12×12 k-mesh for the density of states, spin-polarised): 7.9 min on 16 vCPUs (AMD EPYC)."]}}